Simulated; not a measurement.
{"series": "Ions by the loss of Br from IrOₙBr, in the gas", "what_changes": "the number of O ligands, n", "about": "These values are gathered from the members' own records, and the series may have further members that aren't given here. A pair of members is compared in the methods that have both. The methods disagree on it if two put it in opposite orders, each by more than any stated margin, and it's otherwise too close to tell if one is within that margin. Signs are counted likewise. A percentage is null where the mean size is within the margin. Agreement between methods doesn't show that they're right.", "quantities": [{"quantity": "the threshold at 0 K of dissociative attachment, with the electron on what is lost, in eV", "methods_and_checks": ["A threshold is the least energy that an electron has to bring for the parts at rest, with no barrier or resonance calculated, and a negative one means that the step gives out energy. Single points in PySCF, in a triple-zeta basis with diffuse functions (quadruple zeta for CCSD(T)), on ωB97X-D3(BJ) structures, with a shared spin–orbit shift and, unless the value is vertical, zero-point energy. A member may never have been made. Each ion has the lowest form that any start reached. Other isomers weren't searched for, and may lie lower. Thresholds of attachment aren't checked against measurements."], "members": [{"member": "e⁻ + IrBr → Ir + Br⁻", "ωB97M-V": -0.18, "PBE0-D3(BJ)": -0.23, "r²SCAN-D4": -0.09, "B2GP-PLYP-D3(BJ)": -0.21, "CCSD(T)": -0.27}, {"member": "e⁻ + IrOBr → IrO + Br⁻", "note": "The methods disagree on the spin of IrO: the doublet is lower in r²SCAN-D4, by up to 0.04 eV. The relaxed IrO is taken as the quartet in every method. ωB97M-V is 0.36 eV from CCSD(T) for this value, so the main value is unsure. Its own record has more doubts.", "ωB97M-V": 0.08, "PBE0-D3(BJ)": 0.16, "r²SCAN-D4": 0.44, "B2GP-PLYP-D3(BJ)": 0.46, "CCSD(T)": 0.44}, {"member": "e⁻ + IrO2Br → IrO2 + Br⁻", "ωB97M-V": -0.44, "PBE0-D3(BJ)": -0.21, "r²SCAN-D4": 0.01, "B2GP-PLYP-D3(BJ)": -0.09, "CCSD(T)": -0.27}], "agreement": {"margin": 0.05, "all methods": {"on_each_member's_sign": {"agree": 2, "disagree": 0, "too_close_to_tell": 1}, "on_each_pair's_order": {"agree": 2, "disagree": 1}}, "PBE0-D3(BJ) against ωB97M-V": {"on_each_member's_sign": {"agree": 3, "disagree": 0}, "on_each_pair's_order": {"agree": 2, "disagree": 0, "too_close_to_tell": 1}, "mean_difference": 0.0867, "mean_absolute_difference_as_percent_of_the_mean_size": 51.4, "mean_absolute_difference_in_changes_between_members_as_percent_of_their_mean_size": 53.8}, "r²SCAN-D4 against ωB97M-V": {"on_each_member's_sign": {"agree": 2, "disagree": 0, "too_close_to_tell": 1}, "on_each_pair's_order": {"agree": 2, "disagree": 1}, "mean_difference": 0.3, "mean_absolute_difference_as_percent_of_the_mean_size": 128.6, "mean_absolute_difference_in_changes_between_members_as_percent_of_their_mean_size": 69.2}, "B2GP-PLYP-D3(BJ) against ωB97M-V": {"on_each_member's_sign": {"agree": 3, "disagree": 0}, "on_each_pair's_order": {"agree": 2, "disagree": 1}, "mean_difference": 0.233, "mean_absolute_difference_as_percent_of_the_mean_size": 108.6, "mean_absolute_difference_in_changes_between_members_as_percent_of_their_mean_size": 78.8}, "CCSD(T) against ωB97M-V": {"on_each_member's_sign": {"agree": 3, "disagree": 0}, "on_each_pair's_order": {"agree": 2, "disagree": 0, "too_close_to_tell": 1}, "mean_difference": 0.147, "mean_absolute_difference_as_percent_of_the_mean_size": 88.6, "mean_absolute_difference_in_changes_between_members_as_percent_of_their_mean_size": 86.5}}}, {"quantity": "the threshold at 0 K of dissociative ionisation, in eV", "methods_and_checks": ["A threshold is the least energy that an electron has to bring for the parts at rest, with no barrier or resonance calculated, and a negative one means that the step gives out energy. Single points in PySCF, in a triple-zeta basis with diffuse functions (quadruple zeta for CCSD(T)), on ωB97X-D3(BJ) structures, with a shared spin–orbit shift and, unless the value is vertical, zero-point energy. A member may never have been made. Each ion has the lowest form that any start reached. Other isomers weren't searched for, and may lie lower. The check that follows covers only the members that are marked as within it. On 16 measured thresholds of dissociative ionisation (of halomethanes, three hydrides and three carbonyls), ωB97M-V is off by a mean of 0.25 eV (2.1%), which passes the limit of 3% that was set beforehand, as do its trends."], "members": [{"member": "e⁻ + IrBr → Ir⁺ + Br + 2 e⁻", "note": "The methods disagree on the spin of Ir⁺: the triplet is lower in ωB97M-V, by up to 0.13 eV. The relaxed Ir⁺ is taken as the quintet in every method. The spin–orbit shift, which is only rough for a transition metal's ions, is 0.10 eV for this value.", "ωB97M-V": 11.91, "PBE0-D3(BJ)": 11.89, "r²SCAN-D4": 12.08, "B2GP-PLYP-D3(BJ)": 11.83, "CCSD(T)": 11.66}, {"member": "e⁻ + IrOBr → IrO⁺ + Br + 2 e⁻", "note": "CCSD(T) is unsure, since its triples move it by 0.65 eV for this value. In the reference determinant of CCSD(T), IrOBr is a mixture of spins (⟨S²⟩ is 0.41, against 0.00 for a pure singlet), which makes CCSD(T) less sure.", "ωB97M-V": 12.67, "PBE0-D3(BJ)": 12.7, "r²SCAN-D4": 12.91, "B2GP-PLYP-D3(BJ)": 13.16, "CCSD(T)": 12.97}, {"member": "e⁻ + IrO2Br → IrO2⁺ + Br + 2 e⁻", "ωB97M-V": 13.43, "PBE0-D3(BJ)": 13.62, "r²SCAN-D4": 13.73, "B2GP-PLYP-D3(BJ)": 13.35, "CCSD(T)": 13.33}], "agreement": {"margin": 0.05, "all methods": {"on_each_member's_sign": {"agree": 3, "disagree": 0}, "on_each_pair's_order": {"agree": 3, "disagree": 0}}, "PBE0-D3(BJ) against ωB97M-V": {"on_each_member's_sign": {"agree": 3, "disagree": 0}, "on_each_pair's_order": {"agree": 3, "disagree": 0}, "mean_difference": 0.0667, "mean_absolute_difference_as_percent_of_the_mean_size": 0.6, "mean_absolute_difference_in_changes_between_members_as_percent_of_their_mean_size": 13.8}, "r²SCAN-D4 against ωB97M-V": {"on_each_member's_sign": {"agree": 3, "disagree": 0}, "on_each_pair's_order": {"agree": 3, "disagree": 0}, "mean_difference": 0.237, "mean_absolute_difference_as_percent_of_the_mean_size": 1.9, "mean_absolute_difference_in_changes_between_members_as_percent_of_their_mean_size": 8.6}, "B2GP-PLYP-D3(BJ) against ωB97M-V": {"on_each_member's_sign": {"agree": 3, "disagree": 0}, "on_each_pair's_order": {"agree": 3, "disagree": 0}, "mean_difference": 0.11, "mean_absolute_difference_as_percent_of_the_mean_size": 1.7, "mean_absolute_difference_in_changes_between_members_as_percent_of_their_mean_size": 37.5}, "CCSD(T) against ωB97M-V": {"on_each_member's_sign": {"agree": 3, "disagree": 0}, "on_each_pair's_order": {"agree": 3, "disagree": 0}, "mean_difference": -0.0167, "mean_absolute_difference_as_percent_of_the_mean_size": 1.7, "mean_absolute_difference_in_changes_between_members_as_percent_of_their_mean_size": 36.2}}}, {"quantity": "the threshold at 0 K of dissociative attachment, with the electron on what remains, in eV", "methods_and_checks": ["A threshold is the least energy that an electron has to bring for the parts at rest, with no barrier or resonance calculated, and a negative one means that the step gives out energy. Single points in PySCF, in a triple-zeta basis with diffuse functions (quadruple zeta for CCSD(T)), on ωB97X-D3(BJ) structures, with a shared spin–orbit shift and, unless the value is vertical, zero-point energy. A member may never have been made. Each ion has the lowest form that any start reached. Other isomers weren't searched for, and may lie lower. Thresholds of attachment aren't checked against measurements."], "members": [{"member": "e⁻ + IrBr → Ir⁻ + Br", "ωB97M-V": 1.65, "PBE0-D3(BJ)": 1.62, "r²SCAN-D4": 1.65, "B2GP-PLYP-D3(BJ)": 1.52, "CCSD(T)": 1.33}, {"member": "e⁻ + IrOBr → IrO⁻ + Br", "note": "In the reference determinant of CCSD(T), IrOBr is a mixture of spins (⟨S²⟩ is 0.41, against 0.00 for a pure singlet), which makes CCSD(T) less sure.", "ωB97M-V": 1.42, "PBE0-D3(BJ)": 1.46, "r²SCAN-D4": 1.55, "B2GP-PLYP-D3(BJ)": 1.68, "CCSD(T)": 1.51}, {"member": "e⁻ + IrO2Br → IrO2⁻ + Br", "ωB97M-V": -0.71, "PBE0-D3(BJ)": -0.4, "r²SCAN-D4": -0.17, "B2GP-PLYP-D3(BJ)": -0.29, "CCSD(T)": -0.61}], "agreement": {"margin": 0.05, "all methods": {"on_each_member's_sign": {"agree": 3, "disagree": 0}, "on_each_pair's_order": {"agree": 2, "disagree": 1}}, "PBE0-D3(BJ) against ωB97M-V": {"on_each_member's_sign": {"agree": 3, "disagree": 0}, "on_each_pair's_order": {"agree": 3, "disagree": 0}, "mean_difference": 0.107, "mean_absolute_difference_as_percent_of_the_mean_size": 10.1, "mean_absolute_difference_in_changes_between_members_as_percent_of_their_mean_size": 14.4}, "r²SCAN-D4 against ωB97M-V": {"on_each_member's_sign": {"agree": 3, "disagree": 0}, "on_each_pair's_order": {"agree": 3, "disagree": 0}, "mean_difference": 0.223, "mean_absolute_difference_as_percent_of_the_mean_size": 17.7, "mean_absolute_difference_in_changes_between_members_as_percent_of_their_mean_size": 22.9}, "B2GP-PLYP-D3(BJ) against ωB97M-V": {"on_each_member's_sign": {"agree": 3, "disagree": 0}, "on_each_pair's_order": {"agree": 2, "disagree": 1}, "mean_difference": 0.183, "mean_absolute_difference_as_percent_of_the_mean_size": 21.4, "mean_absolute_difference_in_changes_between_members_as_percent_of_their_mean_size": 23.3}, "CCSD(T) against ωB97M-V": {"on_each_member's_sign": {"agree": 3, "disagree": 0}, "on_each_pair's_order": {"agree": 2, "disagree": 1}, "mean_difference": -0.0433, "mean_absolute_difference_as_percent_of_the_mean_size": 13.5, "mean_absolute_difference_in_changes_between_members_as_percent_of_their_mean_size": 17.8}}}]}